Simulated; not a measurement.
{"formula": "Sr3Al4O9", "space_group": "P-1", "property": "band gap under pressure", "method": {"name": "r²SCAN, from cells of slightly less and more volume with the shape and atoms relaxed, at 0 K", "program": "dft", "known_error": "In our tests of r²SCAN on nine mostly stiff crystals without moments, the gap's dE/d ln V was on average 1.0 eV from the measured one and its dE/dP 7 meV per GPa, though a soft crystal's error per GPa can be many times that."}, "notes": ["The remaining notes are on the crystal's structure and ground state.", "The gap in r²SCAN is typically 20 to 30% too narrow, by our tests."], "structure": {"cell": {"a": 6.631, "b": 7.902, "c": 9.542, "alpha": 84.87, "beta": 73.1, "gamma": 73.84}, "sites": [["Sr", "2i", 0.0526, 0.0564, 0.1901], ["Sr", "2i", 0.1812, 0.5686, 0.1693], ["Sr", "2i", 0.3081, 0.2129, 0.4568], ["Al", "2i", 0.2556, 0.7386, 0.4395], ["Al", "2i", 0.3306, 0.5546, 0.7354], ["Al", "2i", 0.3986, 0.1757, 0.8008], ["Al", "2i", 0.4335, 0.8121, 0.9189], ["O", "2i", 0.0265, 0.8097, 0.3748], ["O", "2i", 0.2056, 0.7211, 0.6301], ["O", "2i", 0.2137, 0.3771, 0.7786], ["O", "2i", 0.2586, 0.0194, 0.8881], ["O", "2i", 0.297, 0.6557, 0.901], ["O", "2i", 0.3024, 0.2384, 0.1959], ["O", "2i", 0.3904, 0.5237, 0.3621], ["O", "2i", 0.4152, 0.8036, 0.1064], ["O", "2i", 0.4347, 0.8818, 0.3816]], "relaxed_in": "r²SCAN", "starting_structure": "a guess, made by putting other elements into another crystal's structure, and relaxing or resizing it with learned potentials"}, "values": {"gap_slope_with_pressure_meV_per_GPa": 39.3, "gap_slope_with_log_volume_eV": -3.53, "least_direct_gap_slope_with_log_volume_eV": -3.69, "hydrostatic_bulk_modulus_GPa": 89.8}, "ground_state": {"method": "r²SCAN", "program": "dft", "energy_above_hull_meV_per_atom": 0, "band_gap_eV": 4.53, "magnetic_order": "none"}, "notes_on_the_results": {"notes": ["With 2% less and more volume (steps of 0.02 in ln V), and the shape and atoms relaxed, the pressure changes by +1.86 and −1.73 GPa, which is a bulk modulus of 89.8 GPa. Each 1% of volume changes a by 0.35%, b by 0.35% and c by 0.30%, and the angles too.", "The r²SCAN gap changes by +69 meV when squeezed and by −72 meV when stretched, so dE/d ln V is −3.53 eV and dE/dP is 39.3 meV per GPa.", "The least direct gap changes by +73 meV when squeezed and by −75 meV when stretched, so its dE/d ln V is −3.69 eV and its dE/dP is 41.1 meV per GPa."]}, "run_times": {"this_property": ["r²SCAN relaxation in a fixed cell, 11 runs (32 atoms, 96 k-points): from 31 s (4 steps) to 72 s (3 steps) on 16 vCPUs, summing to 7.9 min.", "r²SCAN single point with band energies, 3 runs (32 atoms, 24 k-points, bands at 78 k-points): 14 to 18 s each on 16 vCPUs (AMD EPYC), summing to 48 s.", "Together these used 2.3 vCPU-hours."]}}